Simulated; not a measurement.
{"formula": "W3Mo", "space_group": "Immm", "property": "surface energy and work function", "of": {"face": "(1 0 1)", "terminations": ["Mo, with W at 0.75 Å beneath it as cut", "W, with W at 0.74 Å and W at 1.49 Å beneath it as cut"]}, "method": {"name": "r²SCAN on a slab", "program": "dft", "known_error": "In our r²SCAN tests, work functions were 0.2 eV too low on average and up to 0.7 (37 faces of 16 crystals), and five elements' mean surface energies within 21% of measurement; compounds' are untested."}, "notes": ["The surface stress is rough: in our test on one face of a metal, it went from 0.8 to 1.9 N/m with the mesh and the thickness.", "The cut breaks 33.0 W–W (2.74 to 3.16 Å), 28.2 W–Mo (2.74 to 3.17 Å) and 4.7 Mo–Mo (3.16 Å) bonds per nm², for the two new faces together.", "The slab's two sides differ, so its energy and stress are their means, and any pair of numbers is in the order of the terminations.", "The slab is bare and stoichiometric. A learned potential (PET-OMat) chose its cut and starting positions, from which r²SCAN relaxed it, with its middle held. A reconstruction may have been missed, and no other thickness was tried.", "The values leave out spin–orbit coupling."], "values": {"mean_surface_energy_J_per_m2": 3.86, "work_function_eV": [3.86, 4.04], "mean_tensile_surface_stress_averaged_over_directions_N_per_m": 3.8, "outer_atoms_move_out_from_slab_middle_A": [{"Mo": -0.17}, {"W": -0.2}]}, "structure": {"cell": {"a": 3.164, "b": 4.476, "c": 8.95}, "sites": [["W", "2a", 0, 0, 0], ["W", "4j", 0.5, 0, 0.2501], ["Mo", "2c", 0.5, 0.5, 0]], "relaxed_in": "r²SCAN", "starting_structure": "a calculated one from the Alexandria database", "slab": {"atoms": 20, "thickness_A": 14.9, "surface_cell": {"a": 4.48, "b": 5.25, "gamma": 115.2}}}, "ground_state": {"method": "r²SCAN", "program": "dft", "energy_above_hull_meV_per_atom": 2, "magnetic_order": "none"}, "notes_on_the_results": {"notes": ["Another cut of this face gives 3.91 J/m², as the mean of its two sides.", "Another cut of this face gives 3.92 J/m²."]}, "run_times": {"this_property": ["The learned potential PET-OMat, first guess at the structure, which DFT may not use (4 atoms): 10 s on 4 vCPUs (Intel Xeon).", "The learned potential PET-OMat, screening and relaxations of candidate slabs, 4 runs (at most 112 atoms): from 25 s (1 face) to 84 s (13 faces) on 16 vCPUs (AMD EPYC), summing to 2.7 min.", "r²SCAN relaxation in a fixed cell, 6 runs (cell with vacuum): from 16 s (12 atoms, 108 k-points, 4 steps) to 70 s (16 atoms, 84 k-points, 5 steps) on 16 vCPUs, summing to 4.1 min.", "r²SCAN single point, 8 runs: from 10 s (12 atoms, 234 k-points, cell with vacuum) to 1.7 min (40 atoms, 77 k-points, cell with vacuum) on 16 vCPUs, summing to 7.4 min.", "r²SCAN single point, 3 runs (4 atoms): from 32 s (3,718 k-points) to 87 s (3,510 k-points) on 4 vCPUs (Intel Xeon), summing to 2.8 min.", "Together these used 4.0 vCPU-hours.", "These runs were for 6 cuts of its faces together."]}}